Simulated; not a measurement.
{"formula": "HfZrPt2Sn2", "space_group": "Pm", "property": "relaxed structure and formation energy", "method": {"name": "r²SCAN", "program": "dft", "known_error": "On alloys and other crystals with few anions or none in our tests, it missed measured formation enthalpies by 0.05 eV per atom and volumes by 1.5% on average. Its competing phases and elements may have used any of our builds. Put on one zero, their energies agreed within 0.13 meV per atom in nine of ten, but about one magnetic run in fifty ended in another state."}, "notes": ["A learned potential took the relaxation's first steps, and DFT finished it. No distortion of lower symmetry was looked for, except any that an order of spins or orbitals brings, so the crystal may be unstable against one.", "The values with spin–orbit coupling rest on a further run, with no atom moved. All the others leave it out.", "The hull is built from a list of measured and predicted phases of these elements, in the same method. Most of those were relaxed by a learned potential and then loosely by DFT, which in a few left the potential's cell as it was.", "In our tests the cohesive energies of 22 transition metals missed by 0.4 eV per atom on average, and a compound carries its elements' errors in proportion.", "A label such as Hf1 counts that element's sites, in the structure's order.", "Our list of phases has no other structure of this formula, so none was compared.", "In an intermetallic compound, boride, carbide or silicide of a transition metal, the gap in r²SCAN can be too wide as well as too narrow.", "With spin–orbit coupling a gap in r²SCAN is usually too narrow, so it needn't be nearer the real one than the gap without."], "caution": "Some of these results are doubtful; see the notes after them.", "values": {"formation_energy_eV_per_atom": -1.12, "energy_above_hull_meV_per_atom": 0, "cohesive_energy_eV_per_atom": 6.11, "band_gap_eV": 1.08, "gap_is_direct": true, "least_direct_gap_eV": 1.08, "density_g_per_cm3": 11.58, "volume_Å3_per_atom": 21.45, "magnetic_order": "none", "formation_energy_with_spin_orbit_eV_per_atom": -1.118, "band_gap_with_spin_orbit_eV": 0.95, "least_direct_gap_with_spin_orbit_eV": 0.96, "dimensions_of_bonding": 3, "is_polar": true, "nearest_neighbours_Å": {"Hf–Pt": 2.74, "Pt–Sn": 2.74, "Zr–Pt": 2.76}, "neighbours": {"Hf1, Hf2, Hf3 and Hf4": "4 Pt at 2.74 to 2.75 Å and 6 Sn at 3.17 to 3.19 Å", "Zr1, Zr2, Zr3 and Zr4": "4 Pt at 2.76 to 2.77 Å and 6 Sn at 3.18 to 3.19 Å", "Pt1": "4 Sn at 2.75 Å and 4 Hf at 2.75 Å", "Pt2, Pt4 and Pt8": "1 Hf at 2.74 Å, 4 Sn at 2.75 to 2.77 Å and 3 Zr at 2.76 Å", "Pt3, Pt5 and Pt7": "2 Hf at 2.74 to 2.75 Å, 4 Sn at 2.74 to 2.77 Å and 2 Zr at 2.76 to 2.77 Å", "Pt6": "4 Sn (1 at 2.74 and 3 at 2.76 Å), 3 Hf at 2.75 Å and 1 Zr at 2.77 Å", "Sn1 and Sn7": "4 Pt at 2.75 to 2.77 Å, 2 Hf at 3.18 to 3.19 Å and 4 Zr at 3.18 to 3.19 Å", "Sn2 and Sn8": "4 Pt at 2.74 to 2.77 Å, 4 Hf at 3.18 Å and 2 Zr at 3.18 Å", "Sn3": "4 Pt (2 at 2.76 and 2 at 2.77 Å), 1 Hf at 3.18 Å and 5 Zr (4 at 3.18 and 1 at 3.19 Å)", "Sn4 and Sn5": "4 Pt at 2.74 to 2.76 Å, 3 Hf at 3.17 to 3.18 Å and 3 Zr at 3.18 to 3.19 Å", "Sn6": "4 Pt at 2.75 Å, 5 Hf (1 at 3.17 and 4 at 3.18 Å) and 1 Zr at 3.19 Å"}, "lowest_mixture_of_other_formulas": [{"formula": "HfPtSn", "space_group": "F-43m", "share_of_atoms": 0.5, "formation_energy_eV_per_atom": -1.085, "structure_is_from": "OQMD"}, {"formula": "ZrPtSn", "space_group": "F-43m", "share_of_atoms": 0.5, "formation_energy_eV_per_atom": -1.153, "structure_is_from": "the Materials Project"}], "energy_above_that_mixture_meV_per_atom": 0}, "structure": {"cell": {"a": 8.996, "b": 4.498, "c": 13.496, "beta": 109.47}, "sites": [["Hf", "1a", 0, 0, 0], ["Hf", "1a", 0.2499, 0, 0.5004], ["Hf", "1a", 0.4998, 0, 0.0001], ["Hf", "1b", 0.1252, 0.5, 0.7504], ["Zr", "1a", 0.7502, 0, 0.5005], ["Zr", "1b", 0.3748, 0.5, 0.2502], ["Zr", "1b", 0.6251, 0.5, 0.7505], ["Zr", "1b", 0.875, 0.5, 0.2501], ["Pt", "1a", 0.1877, 0, 0.8752], ["Pt", "1a", 0.4363, 0, 0.376], ["Pt", "1a", 0.688, 0, 0.8766], ["Pt", "1a", 0.9393, 0, 0.3758], ["Pt", "1b", 0.0619, 0.5, 0.1236], ["Pt", "1b", 0.3109, 0.5, 0.6249], ["Pt", "1b", 0.5615, 0.5, 0.1238], ["Pt", "1b", 0.8146, 0.5, 0.6264], ["Sn", "1a", 0.1247, 0, 0.2496], ["Sn", "1a", 0.3747, 0, 0.7503], ["Sn", "1a", 0.6248, 0, 0.25], ["Sn", "1a", 0.8758, 0, 0.7511], ["Sn", "1b", 0.0005, 0.5, 0.5005], ["Sn", "1b", 0.2497, 0.5, 0.9995], ["Sn", "1b", 0.4999, 0.5, 0.5009], ["Sn", "1b", 0.7499, 0.5, 0.0002]], "relaxed_in": "r²SCAN", "before_relaxation": {"source": "a calculated one from the Open Quantum Materials Database", "space_group": "Pm", "cell": {"a": 9.037, "b": 4.518, "c": 13.556, "beta": 109.46}, "sites": [["Hf", "1a", 0, 0, 0], ["Hf", "1a", 0.2499, 0, 0.5004], ["Hf", "1a", 0.4997, 0, 0], ["Hf", "1b", 0.1252, 0.5, 0.7504], ["Zr", "1a", 0.7503, 0, 0.5005], ["Zr", "1b", 0.3747, 0.5, 0.25], ["Zr", "1b", 0.625, 0.5, 0.7505], ["Zr", "1b", 0.8751, 0.5, 0.25], ["Pt", "1a", 0.1876, 0, 0.8752], ["Pt", "1a", 0.4358, 0, 0.3762], ["Pt", "1a", 0.6883, 0, 0.8771], ["Pt", "1a", 0.94, 0, 0.3762], ["Pt", "1b", 0.0616, 0.5, 0.1232], ["Pt", "1b", 0.3102, 0.5, 0.6246], ["Pt", "1b", 0.5613, 0.5, 0.1232], ["Pt", "1b", 0.8152, 0.5, 0.6265], ["Sn", "1a", 0.1246, 0, 0.2495], ["Sn", "1a", 0.3749, 0, 0.7503], ["Sn", "1a", 0.6249, 0, 0.2501], ["Sn", "1a", 0.8755, 0, 0.751], ["Sn", "1b", 0.0001, 0.5, 0.5003], ["Sn", "1b", 0.2496, 0.5, 0.9995], ["Sn", "1b", 0.5002, 0.5, 0.501], ["Sn", "1b", 0.75, 0.5, 0.0002]]}}, "notes_on_the_results": {"notes": ["The formation energy is relative to hcp Hf, ω-Zr (lower in r²SCAN than its usual form), fcc Pt and grey Sn.", "The relaxed crystal is itself among the listed phases, one from OQMD.", "No moments survive from a start with parallel spins.", "The band gap is direct, at Γ. The conduction bands are as low at the zone-boundary point k = (0, 0.5, 0.5), to within 0.01 eV. Here k is in the reciprocal axes of the conventional cell.", "Its band edges weren't searched for again with spin–orbit coupling, so its gap with that may be too wide."]}, "run_times": {"relaxation_and_ground_state": ["The learned potential PET-MAD, first guess at the structure, which DFT may not use (24 atoms): 12 s on 4 vCPUs (AMD EPYC).", "r²SCAN single point, 2 runs (24 atoms, 18 k-points): 32 s and 56 s (spin-polarised) on 4 vCPUs (AMD EPYC).", "r²SCAN single point (24 atoms, 72 k-points): 26 s on 16 vCPUs (AMD EPYC).", "r²SCAN relaxation (24 atoms, 18 k-points, 5 steps): 19 s on 16 vCPUs (AMD EPYC).", "r²SCAN single point with band energies, 2 runs (24 atoms, 18 k-points): 26 s (bands at 21 k-points) and 45 s (bands at 72 k-points) on 16 vCPUs (AMD EPYC).", "r²SCAN+SOC single point with band energies (24 atoms, 18 k-points, bands at 12 k-points): 66 s on 16 vCPUs (AMD EPYC).", "Together these used 55 vCPU-minutes."]}}